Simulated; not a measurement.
{"formula": "C12H8AgN2O4", "space_group": "P2_1/c", "property": "band gap and magnetic moments under pressure", "method": {"name": "r²SCAN+rVV10, from cells of slightly less and more volume with the shape and atoms relaxed, at 0 K", "program": "dft", "known_error": "In our tests of r²SCAN on nine mostly stiff crystals without moments, the gap's dE/d ln V was on average 1.0 eV from the measured one and its dE/dP 7 meV per GPa, though a soft crystal's error per GPa can be many times that, and those tests say nothing of a magnet's slopes."}, "notes": ["Its molecules, chains or layers are only weakly bound to one another, so the modulus, and any slope per GPa, is rough.", "The remaining notes are on the crystal's structure and ground state.", "Without a U, the gap in r²SCAN+rVV10 of a compound with moments on an open d shell can be several times too narrow.", "r²SCAN+rVV10 can choose the wrong magnetic order, or give one to a crystal that really has none."], "caution": "Some of these results are doubtful; see the notes after them.", "structure": {"cell": {"a": 4.938, "b": 7.664, "c": 14.468, "beta": 102.93}, "sites": [["Ag", "2a", 0, 0, 0], ["C", "4e", 0.1532, 0.1863, 0.8294], ["C", "4e", 0.1776, 0.1906, 0.1731], ["C", "4e", 0.2949, 0.2092, 0.2777], ["C", "4e", 0.3806, 0.6447, 0.0772], ["C", "4e", 0.4672, 0.2481, 0.9695], ["C", "4e", 0.4678, 0.6221, 0.1743], ["O", "4e", 0.0077, 0.7094, 0.8676], ["O", "4e", 0.2792, 0.0632, 0.134], ["N", "4e", 0.2372, 0.1657, 0.9231], ["H", "4e", 0.0356, 0.6205, 0.7057], ["H", "4e", 0.1965, 0.5811, 0.0366], ["H", "4e", 0.3539, 0.5389, 0.2127], ["H", "4e", 0.4707, 0.7274, 0.4547]], "relaxed_in": "r²SCAN+rVV10", "starting_structure": "a measured one from the Crystallography Open Database"}, "values": {"gap_slope_with_pressure_meV_per_GPa": -5.1, "gap_slope_with_log_volume_eV": 0.08, "least_direct_gap_slope_with_log_volume_eV": 0.08, "log_moment_slope_with_log_volume": null, "hydrostatic_bulk_modulus_GPa": 15.8}, "ground_state": {"method": "r²SCAN+rVV10", "program": "dft", "energy_above_hull_meV_per_atom": 279, "band_gap_eV": 0.96, "magnetic_order": "antiferromagnetic"}, "notes_on_the_results": {"notes": ["With 2% less and more volume (steps of 0.02 in ln V), and the shape and atoms relaxed, in the same magnetic order, the pressure changes by +0.34 and −0.29 GPa, which is a bulk modulus of 15.8 GPa. Each 1% of volume changes a by 0.28%, b by 0.87% and c by −0.20%, and the angles too.", "The r²SCAN+rVV10 gap changes by −2 meV when squeezed and by +2 meV when stretched, so dE/d ln V is 0.08 eV and dE/dP is −5.1 meV per GPa.", "The least direct gap changes by −2 meV when squeezed and by +2 meV when stretched, so its dE/d ln V is 0.08 eV and its dE/dP is −5.3 meV per GPa.", "The moments are too weak for a slope, at 0.043 μB per atom. From the squeezed cell to the stretched one, the integral of the spin density's size is 0.043, 0.043 and 0.043 μB per atom.", "A slope of under 1 eV in the volume is within the method's error, so even its sign is unsure.", "The remaining notes are on the crystal's structure and ground state.", "Its volume ends 5% smaller than in the measured structure from which it began. The calculation leaves out thermal and zero-point expansion."]}, "run_times": {"this_property": ["r²SCAN+rVV10 relaxation in a fixed cell, 9 runs (54 atoms, 72 k-points, spin-polarised): from 61 s (2 steps) to 2.6 min (8 steps) on 16 vCPUs (AMD EPYC), summing to 17 min.", "r²SCAN+rVV10 single point with band energies, 3 runs (54 atoms, 72 k-points, bands at 44 k-points, spin-polarised): 48 to 54 s each on 16 vCPUs (AMD EPYC), summing to 2.5 min.", "Together these used 5.2 vCPU-hours."]}}